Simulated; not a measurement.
{"formula": "CsBeMnSe3", "space_group": "Cmcm", "property": "magnetic ground state among collinear orders", "method": {"name": "r²SCAN+rVV10", "program": "dft", "known_error": "On metals of V to Ni other than oxides and halides in our tests, it told rightly whether a magnet has a net moment or is an antiferromagnet in 82 of 96, made strong magnets' net moments 14% too large on average, and gave moments to 13 of 22 that have no magnetic order. Its competing phases and elements may have used any of our builds. Put on one zero, their energies agreed within 0.13 meV per atom in nine of ten, but about one magnetic run in fifty ended in another state."}, "notes": ["The moments are spins alone, and a site's is that within a sphere whose radius is about 0.4 of its atom's shortest bond.", "A label such as Se2 counts that element's sites, in the structure's order.", "The polarisation is averaged over about 0.1 eV.", "Without a U, r²SCAN+rVV10 can turn an insulating sulfide or selenide with moments into a metal, as r²SCAN did GaV₄S₈ in our tests, though most such metals had no gap in HSE06 either.", "r²SCAN+rVV10 can give a metal moments that are too large, or that the real one lacks, and can choose the wrong order."], "caution": "Some of these results are doubtful; see the notes after them.", "values": {"magnetic_order": "ferromagnetic", "kind_of_order_is_decided_in_this_method": false, "net_moment_μB_per_formula_unit": 4.0, "magnetisation_T": 0.31, "site_moments_μB": {"Mn": 3.95, "Se2": -0.05}, "spin_polarisation_at_fermi_level_percent": 100, "whole_band_gap_of_the_insulating_spin_eV": 1.84, "list_of_orders": [{"order": "spins opposed in all of the Mn–Mn pairs at 3.75 Å, none at 5.07 Å and half at 8.10 Å", "energy_meV_per_magnetic_atom": -1.2}, {"order": "parallel spins", "energy_meV_per_magnetic_atom": 0}, {"order": "spins opposed in none of the Mn–Mn pairs at 3.75 Å, none at 5.07 Å and all at 8.10 Å", "energy_meV_per_magnetic_atom": 2.0}, {"order": "spins opposed in half of the Mn–Mn pairs at 3.75 Å, none at 5.07 Å and 3/4 at 8.10 Å", "energy_meV_per_magnetic_atom": 26}, {"order": "spins opposed in all of the Mn–Mn pairs at 3.75 Å, all at 5.07 Å and half at 8.10 Å", "energy_meV_per_magnetic_atom": 97}]}, "structure": {"cell": {"a": 3.746, "b": 15.764, "c": 10.144}, "sites": [["Cs", "4c", 0, 0.2626, 0.25], ["Be", "4c", 0, 0.5367, 0.25], ["Mn", "4a", 0, 0, 0], ["Se", "4c", 0, 0.954, 0.25], ["Se", "8f", 0, 0.3936, 0.5588]], "relaxed_in": "r²SCAN+rVV10", "starting_structure": "a calculated one from the Open Quantum Materials Database"}, "ground_state": {"method": "r²SCAN+rVV10", "program": "dft", "energy_above_hull_meV_per_atom": 35}, "notes_on_the_results": {"notes": ["By their coarse meshes of k-points, the list's energies can be several meV off.", "The magnetic order is undecided, since the lowest states are too close to rank with confidence. One of them has opposed spins and no net moment, and the values are for another. The pairs that Se bridges at over 140° are Mn–Se–Mn at 5.07 Å (148°).", "This is the lowest state found from 12 collinear starts. The list's distances and energies, per Mn, are from rougher runs with fewer k-points, on the structure relaxed from parallel spins. With the two compared states relaxed and with the full k-points, the best other state lies 1.2 meV per Mn higher. The list leaves out further states, from +26 up.", "It is a half-metal, with its gap in the minority spin."]}}